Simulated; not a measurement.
{"formula": "Sr2Au5Ga3", "space_group": "P-4m2", "property": "Mössbauer parameters", "of": {"nucleus": "197Au"}, "method": {"name": "r²SCAN", "program": "dft", "known_error": "Those of linear gold(I) were 11 to 38% too small, and those of square-planar gold(III) up to 1.9 mm/s off, most of all where the measured one is near zero."}, "notes": ["Spin–orbit coupling is left out, which can move the gradients at and beside Au. In our tests it moved some heavy elements' by next to nothing, and Bi's in Bi₂Se₃ by over half.", "The line was fitted to shifts from −1.47 to +2.45 mm/s, so one outside that range may be further off."], "caution": "Some of these results are doubtful; see the notes after them.", "structure": {"cell": {"a": 4.361, "c": 11.432}, "sites": [["Sr", "2g", 0, 0.5, 0.2455], ["Au", "1a", 0, 0, 0], ["Au", "1b", 0.5, 0.5, 0], ["Au", "1c", 0.5, 0.5, 0.5], ["Au", "2g", 0, 0.5, 0.8443], ["Ga", "1d", 0, 0, 0.5], ["Ga", "2g", 0, 0.5, 0.6261]], "relaxed_in": "r²SCAN", "starting_structure": "a calculated one from the Alexandria database"}, "values": {"sites": {"Au1": {"isomer_shift_mm_per_s": null, "quadrupole_splitting_mm_per_s": 1.38, "Vzz_1e21_V_per_m2": 13.0, "asymmetry": 0, "Vzz_axis": "along c"}, "Au2": {"isomer_shift_mm_per_s": null, "quadrupole_splitting_mm_per_s": 1.2, "Vzz_1e21_V_per_m2": 11.3, "asymmetry": 0, "Vzz_axis": "along c"}, "Au3": {"isomer_shift_mm_per_s": null, "quadrupole_splitting_mm_per_s": -1.03, "Vzz_1e21_V_per_m2": -9.72, "asymmetry": 0, "Vzz_axis": "along c"}, "Au4": {"isomer_shift_mm_per_s": null, "quadrupole_splitting_mm_per_s": -2.56, "Vzz_1e21_V_per_m2": -24.1, "asymmetry": 0.09, "Vzz_axis": "along c (towards a neighbouring Ga)"}}}, "ground_state": {"method": "r²SCAN", "program": "dft", "energy_above_hull_meV_per_atom": 61, "magnetic_order": "none"}, "notes_on_the_results": {"notes": ["The parameters are for atoms at rest. Velocities are for the γ ray of 77.3 keV. The splitting has the sign of eQVzz, for the ground level's tabulated quadrupole moment Q of +547 mb (Stone, IAEA, INDC(NDS)-0833, 2021). A site's number counts its element's sites in the structure's order.", "At Au1 the isomer shift comes out as +2.31 mm/s.", "At Au2 the isomer shift comes out as +2.46 mm/s.", "At Au3 the isomer shift comes out as +3.25 mm/s.", "At Au3, a coarser mesh of k-points changes the quadrupole splitting by 0.06 mm/s.", "At Au4 the isomer shift comes out as +4.55 mm/s.", "By Löwdin's projections in the DFT code, Au1's d orbitals hold 9.76 electrons, and dxy + dx²−y² − (dxz + dyz)/2 − dz² is +0.01, with z along the axis of Vzz; Au2's d orbitals hold 9.75 electrons, and dxy + dx²−y² − (dxz + dyz)/2 − dz² is +0.01, with z along the axis of Vzz; Au4's d orbitals hold 9.68 electrons, and dxy + dx²−y² − (dxz + dyz)/2 − dz² is +0.06, with z along the axis of Vzz. These counts move charge from anions to cations, so they compare only between sites with like neighbours, and to about 0.03 electron. A positive imbalance makes Vzz more positive, but uneven p orbitals, which aren't counted, often outweigh it.", "The isomer shift is against a source in Pt, from the density at the nucleus by a straight line that is fitted to the measured shifts of 12 sites. It misses those by nearly a fifth of their range, so the shift isn't given as a value.", "The remaining notes are on the crystal's structure and ground state.", "Another structure of this formula, one from Alexandria in space group Ibam, lies 54 meV per atom below the crystal."]}, "run_times": {"this_property": ["r²SCAN single point with electric field gradients (10 atoms, 1,690 k-points): 2.2 min on 4 vCPUs (Intel Xeon).", "r²SCAN single point with electric field gradients on a coarser k-mesh as a check (10 atoms, 864 k-points): 56 s on 4 vCPUs (Intel Xeon).", "r²SCAN single point (10 atoms, 384 k-points): 62 s on 4 vCPUs (Intel Xeon).", "Together these used 17 vCPU-minutes."]}}